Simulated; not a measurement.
{"formula": "Cu2Ga2SeS3", "space_group": "C2", "property": "point defect", "of": {"defect": "S vacancy", "site": ["S", "4c", 0.2498, 0.2355, 0.2522]}, "method": {"name": "r²SCAN supercell at one k-point, searched from several starting structures in PBEsol, corrected for its size, and set against HSE06's band edges", "program": "VASP 6.6.1, with our DFT code for the band edges and the permittivity, and pydefect 0.10.1 for the correction", "known_error": "Seven anion vacancies' levels were 0.6 eV from measured ones on average; formation energies were 0.5 eV off for Schottky and Frenkel pairs, nearly all in halides, and a like calculation of neutral oxygen vacancies was 0.8 eV off."}, "notes": ["The remaining notes are on the crystal's structure and ground state.", "r²SCAN puts Cu's and Ag's filled d levels too high, so such a compound's gap is typically 0.6 to 1.1 eV too narrow, and can close."], "caution": "Some of these results are doubtful; see the notes after them.", "values": {"host_band_gap_eV": 1.93, "stable_charges": [0, -1, -2], "further_charges_may_be_stable": true, "transition_levels": [{"charges": "0/-1", "above_valence_band_eV": 1.46, "below_conduction_band_eV": 0.47}, {"charges": "-1/-2", "above_valence_band_eV": 1.78, "below_conduction_band_eV": 0.15}], "formation_energy_with_fermi_level_at_valence_band_top_eV": {"0": 1.7, "-1": 3.16, "-2": 4.94}, "formation_energy_with_fermi_level_in_mid_gap_eV": 1.7, "growth_for_these_energies": {"favours_the_defect": "most", "chemical_potentials_from_elements_at_0_K_eV": {"S": -1.19}, "in_equilibrium_with": ["elemental Cu", "solid CuGaS₂ from the Materials Project", "solid CuGaSe₂ from the Materials Project", "solid GaSe from the Materials Project"]}, "opposite_growth": {"chemical_potentials_from_elements_at_0_K_eV": {"S": -0.28}, "in_equilibrium_with": ["elemental Se", "solid CuGaS₂ from the Materials Project", "solid CuGaSe₂ from the Materials Project"], "adds_to_formation_energy_eV": 0.91}, "unpaired_electrons": {"0": 0, "-1": 1, "-2": 0}, "capture_of_a_carrier": {"charge_before": -1, "captures": "hole", "zero_phonon_line_eV": 1.46, "relaxation_energy_eV": 0.32, "mean_phonon_energy_meV": 17, "huang_rhys_factor": null, "classical_barrier_to_nonradiative_capture_eV": 1.02, "emission_peak_if_radiative_eV": 1.14, "emission_width_at_300_K_eV": 0.31}}, "structure": {"cell": {"a": 11.926, "b": 5.38, "c": 5.397, "beta": 116.67}, "sites": [["Cu", "4c", 0.1324, 0, 0.8679], ["Ga", "4c", 0.1267, 0.4804, 0.3825], ["Se", "2a", 0, 0.7444, 0], ["S", "2b", 0, 0.2353, 0.5], ["S", "4c", 0.2498, 0.2355, 0.2522]], "relaxed_in": "r²SCAN", "starting_structure": "a calculated one from the Open Quantum Materials Database"}, "ground_state": {"method": "r²SCAN", "program": "our DFT code", "energy_above_hull_meV_per_atom": 5, "magnetic_order": "none"}, "notes_on_the_results": {"notes": ["Charges from +2 to −2 were calculated, in a supercell of 48 atoms whose images lie 10.0 Å apart. There, at one mean-value k-point, away from Γ, VASP relaxed 13 defect structures with PBEsol, and then, with r²SCAN, the best at each charge that the defect held. A relaxation stops, often at its first step in the second functional, once it is predicted to gain under 4 meV more in the first or 8 meV in the second, and that gain is counted. One that runs out of steps may have up to 50 meV left. The size correction (after Kumagai and Oba) uses a static permittivity of 9.9 to 10.7 by axis. Of two sites it is on the one that is lowest at a charge of +2, by 0.05 eV in PBEsol. Its other charges were started only there, and on another site its levels may differ.", "Aligned by the mean electrostatic potential, HSE06's valence-band top lies 0.67 eV below r²SCAN's, and its conduction-band bottom 0.19 eV above r²SCAN's, whose gap is 1.07 eV with the supercell's settings. Unless it is said below, a deep level stays put while those edges move, so its depth changes by that edge's shift.", "At a charge of 0, its 2 nearest Cu (at first 2.29 Å away) move about 0.55 Å outwards, and its 2 nearest Ga (at first 2.31 Å away) move about 0.4 Å inwards. At a charge of −1, with one unpaired electron and 66% of the atoms' spin on two Ga, two Cu, one Se and one S, its 2 nearest Cu (at first 2.29 Å away) move about 0.8 Å inwards, and its 2 nearest Ga (at first 2.31 Å away) move about 0.4 Å inwards. At a charge of −2, its 2 nearest Cu (at first 2.29 Å away) move about 0.8 Å inwards, and its 2 nearest Ga (at first 2.31 Å away) move about 0.45 Å inwards.", "These energies put the crystal 5 meV per atom above its competing phases of other formulas, which is within the functional's error, so it is taken as level with them, which narrows the chemical potentials' range or fixes them.", "At a charge of −1 the defect can capture a hole from the valence-band top, which frees 1.46 eV. The atoms then move, by 17.8 amu^½ Å in mass-weighted distance, and give 0.32 eV to phonons, so the emission peaks at 1.14 eV. Of that relaxation, 0.05 eV is the correction for the cell's size, mostly for the ions' polarisation beyond it. The motion and its forces are only those within the cell. By the forces that set off that motion, the phonons' mean energy is 17 meV, and so the Huang–Rhys factor is 19. That makes the band 0.17 eV wide at half its height in the cold, and 0.31 eV at 300 K. The two states' parabolas cross 1.0 eV up, which is the classical barrier to capture without light. Any error in HSE06's gap passes into these energies. Stiff modes rule the phonons' mean energy, and far softer ones the atoms' motion, so that Huang–Rhys factor can't be trusted. In our tests in GaN, this method's emission peaks were 0.15 to 0.9 eV too low.", "That near the conduction-band bottom, and at so high a charge, (−1/−2) may not lie in the gap at all, given the error of the correction for the cell's size.", "A separate search, for the crystal's doping limits, found this defect lower, with a formation energy at the valence-band top of 1.32 eV at a charge of +2, 2.97 eV at −1 and 4.67 eV at −2, though perhaps on another site. So a stable charge or a level may be missing or wrong here.", "The level (−1/−2) lies inside r²SCAN's own conduction band, and would leave the gap if it moved with that edge to HSE06's."]}, "run_times": {"this_property": ["Our DFT code, r²SCAN single point (8 atoms, 60 k-points): 6 s on 4 vCPUs (AMD EPYC).", "Our DFT code, HSE06 single point (8 atoms, 5×5×5 k-mesh): 72 s on 16 vCPUs (AMD EPYC).", "Our DFT code, r²SCAN single point with band energies (8 atoms, 128 k-points, bands at 4 k-points): 9 s on 4 vCPUs (AMD EPYC).", "Our DFT code, r²SCAN DFPT Γ-point phonons, permittivity and Born charges with their ground state (8 atoms, 128 k-points, 432-point k-mesh for the density and further k-points of its own for the field's response): 2.0 min on 16 vCPUs (AMD EPYC).", "pydefect, finite-size charge corrections, 13 runs: 3 s each on 4 vCPUs (AMD EPYC), summing to 39 s.", "Its runs, timed or not, include those on the perfect crystal, and any on an element, but not those behind its hull of competing phases."]}}